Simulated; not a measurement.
{"formula": "Sr3V2O7", "space_group": "I4/mmm", "property": "core-level shift in X-ray photoemission", "of": {"line": "V 2p", "reference": "vanadium, in space group 229"}, "method": {"name": "r²SCAN without a U or spin–orbit coupling, with a core electron lifted to the Fermi level on one atom in a supercell of 96 atoms, and the valence electrons relaxed (ΔSCF). Our own script subtracts the reference crystal's result", "program": "VASP 6.6.1", "known_error": "Our only tests on magnets were ten lines of Fe, Co, Ni, NiO, Co₃Sn₂S₂, CuBi₂O₄ and VN (to which r²SCAN gives moments), of which divalent Cu's lay 1.5 eV below the measured one, and the others from 0.7 below to 0.4 above, while in ionic oxides without moments most lines were about 1 eV too high."}, "notes": ["A positive shift is a higher binding energy than the reference's. The initial-state part is from the level's depth in the ground state, and the screening part is positive where the hole is screened less well than in the reference. Satellites, vibrations and surfaces are left out.", "The level's depth is from the crystal's own cell, and the screening part from two runs of the supercell with the same settings, with the hole and without. There the hole's atom is a species of its own, and the others may have softer PAW files.", "The reference was calculated at its measured structure.", "The remaining notes are on the crystal's structure and ground state.", "The measured crystal that matches it was made under high pressure, and may be only metastable at normal pressure.", "r²SCAN+U can choose the wrong magnetic order, or give one to a crystal that really has none.", "A U can give moments to a compound with one d electron that really has none, as it does the metal SrVO₃, and VO₂, whose ions really pair."], "caution": "Some of these results are doubtful; see the notes after them.", "values": {"binding_energy_from_the_fermi_level_eV": 512.92, "binding_energy_shift_eV": 0.82, "initial_state_part_eV": 2.26, "screening_part_eV": -1.44, "counted_from": "the Fermi level", "reference_counted_from": "the Fermi level"}, "structure": {"cell": {"a": 3.917, "c": 19.705}, "sites": [["Sr", "2a", 0, 0, 0], ["Sr", "4e", 0, 0, 0.1803], ["V", "4e", 0, 0, 0.4025], ["O", "2b", 0, 0, 0.5], ["O", "4e", 0, 0, 0.3083], ["O", "8g", 0, 0.5, 0.0953]], "relaxed_in": "r²SCAN+U (U = 1 eV on V)", "starting_structure": "a measured one from the Crystallography Open Database"}, "ground_state": {"method": "r²SCAN+U", "program": "our DFT code", "energy_above_hull_meV_per_atom": 7, "magnetic_order": "antiferromagnetic", "kind_of_order_is_decided_in_this_method": false}, "notes_on_the_results": {"notes": ["The spins were started in the crystal's antiferromagnetic order, but without its U. The reference, vanadium, is calculated with no moments allowed, so any shift includes what the moments themselves do. The calculated moment on V, if it is real, would split the line into a multiplet. That is left out, since the level is averaged over both spins, so a spectrum's tallest peak may lie elsewhere. The hole changes its atom's valence moment from 0.7 to 2.1 μB. A real line then has satellites, and this is the energy of its best screened part.", "A magnetic oxide or halide that has no gap here may be a false metal, whose orbitals can rearrange throughout the supercell once the hole lowers the symmetry, and so make the hole too cheap. A cell of 48 atoms gives the same cost within 0.2 eV, which shows no sign of such a rearrangement. It doesn't tell whether the real crystal has a gap.", "Its ground state has a gap, but any that it has in VASP's r²SCAN is too narrow to be told from none on this mesh, so it is treated as a metal.", "The remaining notes are on the crystal's structure and ground state.", "The magnetic order is undecided, since a last start reached a state below the one that is given, and no other orders were tried there.", "Against the structure on which the magnetic orders were first compared, the lowest one's relaxation strains the crystal by up to 1.9% and shifts atoms by up to 0.07 Å.", "Relaxed from bonds that are long and short in turn from ion to ion, which the starting structure's symmetry forbids, the crystal reaches a state with parallel spins that lies 43 meV per V below the state that is given, with a gap of about 0.6 eV. That shifts atoms by up to 0.07 Å, and the gain includes any tilts or other moves that come with it. So it would distort, and the values are the undistorted crystal's."]}, "run_times": {"this_property": ["VASP, r²SCAN ground state with its core levels, 2 runs: 14 s (1 atom, 25×25×25 k-mesh) and 13 min (24 atoms, 189 k-points, spin-polarised) on 16 vCPUs (AMD EPYC).", "VASP, r²SCAN ΔSCF core-level binding energy from a ground state and a core-hole run, 3 runs: from 2.9 min (27 atoms, 4×4×4 k-mesh) to 3.7 h (96 atoms, 18 k-points, spin-polarised) on 16 vCPUs, summing to 6.3 h.", "Together these used 105 vCPU-hours.", "Its runs, timed or not, include those on its reference."]}}